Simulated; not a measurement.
{"formula": "PbFe4As10O22", "space_group": "P-1", "property": "relaxed structure and formation energy", "method": {"name": "r²SCAN+U+rVV10 (U = 2.5 eV on Fe)", "program": "our DFT code", "known_error": "On oxides and halides with a U in our tests, it missed measured formation enthalpies by 0.03 eV per atom and volumes by 2% on average. Its competing phases and elements may have used any of our builds. Put on one zero, their energies agreed within 0.13 meV per atom in nine of ten, but about one magnetic run in fifty ended in another state."}, "notes": ["The values with spin–orbit coupling rest on a further run, with no atom moved and the spins started along c. All the others leave it out. In our tests on six compounds, our DFT code and VASP differed by 0.01 eV per atom on average in the coupling's effect on the formation energy.", "The hull is built from a list of measured and predicted phases of these elements, in the same method. Most of those were relaxed by a learned potential and then loosely by DFT, which in a few left the potential's cell as it was.", "The energies of the metals with a U, and of O₂, F₂ and Cl₂, each have a shift that is fitted to measured formation enthalpies.", "A label such as Fe1 counts that element's sites, in the structure's order.", "The formation energy is relative to fcc Pb, Fe's fitted energy, grey As and O₂'s fitted energy.", "Our list of phases has no other structure of this formula, so none was compared.", "In our tests on oxides, the gap in r²SCAN with a U missed measured ones by 0.5 eV on average, and was about as often too wide as too narrow.", "r²SCAN+U+rVV10 can choose the wrong magnetic order, or give one to a crystal that really has none."], "values": {"formation_energy_eV_per_atom": -1.455, "energy_above_hull_meV_per_atom": 0, "band_gap_eV": 1.97, "gap_is_direct": true, "least_direct_gap_eV": 1.97, "density_g_per_cm3": 4.66, "volume_Å3_per_atom": 14.74, "magnetic_order": "antiferromagnetic", "kind_of_order_is_decided_in_this_method": true, "net_moment_μB_per_formula_unit": 0.0, "formation_energy_with_spin_orbit_eV_per_atom": -1.444, "band_gap_with_spin_orbit_eV": 1.96, "dimensions_of_bonding": 2, "is_polar": false, "nearest_neighbours_Å": {"As–O": 1.74, "Fe–O": 1.95, "Pb–O": 2.52}, "neighbours": {"Pb": "8 O at 2.52 to 2.92 Å [1 more O at 3.31 Å]", "Fe1, Fe2, Fe3 and Fe4": "6 O at 1.95 to 2.14 Å [FeO₆ octahedron, angles 77 to 108°]", "As1, As2, As3, As4, As5, As6, As7, As8, As9 and As10": "3 O at 1.74 to 1.84 Å [AsO₃ trigonal pyramid]", "O1, O4, O8 and O11": "1 As at 1.74 to 1.76 Å, 1 Fe at 1.95 to 1.96 Å (As–O–Fe 120 to 124°) and 1 Pb at 2.52 to 2.73 Å", "O2, O3, O6, O18, O20 and O22": "2 As at 1.77 to 1.84 Å (121 to 128° apart)", "O5 and O12": "2 As at 1.82 to 1.84 Å (122° apart) and 1 Pb at 2.69 to 2.75 Å", "O7 and O13": "1 As at 1.79 to 1.80 Å, 2 Fe at 2.04 to 2.05 Å and 1 Pb at 2.89 to 2.92 Å", "O9, O10, O14, O15, O16, O17, O19 and O21": "1 As at 1.78 to 1.80 Å and 2 Fe at 1.98 to 2.14 Å"}, "shortest_distances_of_other_pairs_Å": {"Fe–Fe": 3.07, "Pb–Fe": 3.74}, "lowest_mixture_of_other_formulas": [{"formula": "Fe4As5O13", "space_group": "P-1", "share_of_atoms": 0.595, "formation_energy_eV_per_atom": -1.494, "structure_is_from": "the Materials Project"}, {"formula": "As2O3", "space_group": "P2_1/c", "share_of_atoms": 0.27, "formation_energy_eV_per_atom": -1.331, "structure_is_from": "the Materials Project"}, {"formula": "Pb3(AsO4)2", "space_group": "P2_1/c", "share_of_atoms": 0.088, "formation_energy_eV_per_atom": -1.53, "structure_is_from": "the Materials Project"}, {"formula": "PbAs2O4", "space_group": "P2_1/c", "share_of_atoms": 0.047, "formation_energy_eV_per_atom": -1.402, "structure_is_from": "the Materials Project"}], "energy_above_that_mixture_meV_per_atom": -6}, "measured": ["Measured at an unlisted temperature: a = 9.894 Å, b = 10.426 Å, c = 11.973 Å, α = 82.50°, β = 66.24° and γ = 80.17° (Cooper and Hawthorne, The Canadian Mineralogist 34, 79, 1996; COD 9004405). The relaxed volume is 1.8% smaller. In the measured cell, the relaxed fractional coordinates put every atom within 0.09 Å of its measured place.", "Measured: density 4.4 g/cm³ (ludlockite, measured specific gravity).", "Measured: volume 15.02 Å³/atom (diffraction)."], "structure": {"cell": {"a": 9.807, "b": 10.39, "c": 11.892, "alpha": 82.3, "beta": 66.5, "gamma": 79.77}, "sites": [["Pb", "2i", 0.0114, 0.2563, 0.4824], ["Fe", "2i", 0.2118, 0.9847, 0.262], ["Fe", "2i", 0.2429, 0.5189, 0.2745], ["Fe", "2i", 0.3306, 0.249, 0.1645], ["Fe", "2i", 0.3979, 0.7526, 0.0934], ["As", "2i", 0.0031, 0.4476, 0.173], ["As", "2i", 0.0253, 0.7711, 0.2096], ["As", "2i", 0.0701, 0.1683, 0.068], ["As", "2i", 0.141, 0.9536, 0.6768], ["As", "2i", 0.2902, 0.4636, 0.5294], ["As", "2i", 0.3195, 0.5044, 0.9608], ["As", "2i", 0.379, 0.7365, 0.3784], ["As", "2i", 0.3981, 0.0126, 0.8791], ["As", "2i", 0.4084, 0.0604, 0.4024], ["As", "2i", 0.4547, 0.6738, 0.6956], ["O", "2i", 0.0097, 0.0647, 0.3592], ["O", "2i", 0.0507, 0.7037, 0.8336], ["O", "2i", 0.0491, 0.9503, 0.845], ["O", "2i", 0.0613, 0.6482, 0.3148], ["O", "2i", 0.1064, 0.1325, 0.6625], ["O", "2i", 0.1317, 0.4667, 0.0157], ["O", "2i", 0.1431, 0.3834, 0.2361], ["O", "2i", 0.1819, 0.4506, 0.4465], ["O", "2i", 0.1894, 0.8514, 0.1655], ["O", "2i", 0.2135, 0.1328, 0.1297], ["O", "2i", 0.2217, 0.8566, 0.3963], ["O", "2i", 0.2618, 0.6422, 0.5144], ["O", "2i", 0.2915, 0.1226, 0.3184], ["O", "2i", 0.3043, 0.591, 0.0858], ["O", "2i", 0.374, 0.6533, 0.257], ["O", "2i", 0.3979, 0.3433, 0.9975], ["O", "2i", 0.4132, 0.3666, 0.2321], ["O", "2i", 0.4207, 0.9818, 0.7266], ["O", "2i", 0.4384, 0.9106, 0.1597], ["O", "2i", 0.4453, 0.2122, 0.4272], ["O", "2i", 0.463, 0.8496, 0.9234], ["O", "2i", 0.4766, 0.4557, 0.4044]], "relaxed_in": "r²SCAN+U+rVV10 (U = 2.5 eV on Fe)", "before_relaxation": {"source": "a measured one from the Crystallography Open Database", "space_group": "P-1", "cell": {"a": 9.894, "b": 10.426, "c": 11.973, "alpha": 82.5, "beta": 66.24, "gamma": 80.17}, "sites": [["Pb", "2i", 0.0065, 0.2548, 0.4881], ["Fe", "2i", 0.2143, 0.984, 0.2603], ["Fe", "2i", 0.2443, 0.5194, 0.2731], ["Fe", "2i", 0.3302, 0.2497, 0.1648], ["Fe", "2i", 0.4008, 0.7521, 0.0928], ["As", "2i", 0.0056, 0.4449, 0.1744], ["As", "2i", 0.0315, 0.7686, 0.2054], ["As", "2i", 0.0744, 0.1674, 0.068], ["As", "2i", 0.1368, 0.9586, 0.6804], ["As", "2i", 0.2894, 0.4673, 0.5278], ["As", "2i", 0.3193, 0.5032, 0.9623], ["As", "2i", 0.3809, 0.7372, 0.3765], ["As", "2i", 0.3998, 0.0097, 0.8798], ["As", "2i", 0.4073, 0.063, 0.3999], ["As", "2i", 0.4574, 0.6716, 0.6958], ["O", "2i", 0.013, 0.0592, 0.3572], ["O", "2i", 0.0453, 0.7067, 0.8343], ["O", "2i", 0.0448, 0.9511, 0.8476], ["O", "2i", 0.0642, 0.6468, 0.3114], ["O", "2i", 0.1031, 0.1369, 0.6689], ["O", "2i", 0.1306, 0.4674, 0.0198], ["O", "2i", 0.1465, 0.3838, 0.2357], ["O", "2i", 0.1791, 0.4561, 0.4455], ["O", "2i", 0.1926, 0.8493, 0.165], ["O", "2i", 0.2135, 0.1324, 0.1305], ["O", "2i", 0.2231, 0.8577, 0.3947], ["O", "2i", 0.2644, 0.644, 0.514], ["O", "2i", 0.2943, 0.121, 0.3159], ["O", "2i", 0.3077, 0.5905, 0.0847], ["O", "2i", 0.3748, 0.6546, 0.2544], ["O", "2i", 0.397, 0.3438, 0.9982], ["O", "2i", 0.4116, 0.369, 0.2314], ["O", "2i", 0.4237, 0.9783, 0.7279], ["O", "2i", 0.4401, 0.911, 0.1595], ["O", "2i", 0.4464, 0.2133, 0.4238], ["O", "2i", 0.4644, 0.847, 0.9238], ["O", "2i", 0.4736, 0.4581, 0.4044]]}}, "notes_on_the_results": {"notes": ["DFT reaches this structure both by itself and after a learned potential has taken the relaxation's first steps. No distortion of lower symmetry was looked for, except any that an order of spins or orbitals brings, so the crystal may be unstable against one.", "Through its 8 O, Pb shares edges with 3 Fe and 2 As, and corners with 2 Fe and 6 As. Through their 6 O, Fe1 and Fe2 each share edges with 1 Pb and 2 Fe, and corners with 1 Pb and 6 As. Through its 6 O, Fe3 shares edges with 1 Pb and 3 Fe, and corners with 6 As. Through its 6 O, Fe4 shares edges with 3 Fe, and corners with 6 As. Through its 3 O, each As shares an edge with 0 to 1 Pb, and corners with 0 to 2 Pb, 1 to 4 Fe and 1 to 2 As (As–O–As 121 to 128°).", "The strongest bonds, judged by their lengths, form layers, and the shortest contact between those is O–O at 2.71 Å.", "The relaxed crystal is itself among the listed phases, one from the Materials Project, and the Materials Project or the COD lists a sample in its space group.", "Occupations of the d shells' natural orbitals, out of 1 for each spin, with U = 2.5 eV on Fe: Fe1, majority 1.00 × 3, 0.99 × 2 and minority 0.27, 0.24, 0.10, 0.09, 0.08; Fe2, majority 1.00 × 3, 0.99 × 2 and minority 0.26, 0.24, 0.10, 0.09, 0.08; Fe3, majority 1.00 × 3, 0.99 × 2 and minority 0.26, 0.25, 0.11, 0.09, 0.07; Fe4, majority 1.00 × 3, 0.99 × 2 and minority 0.25, 0.23, 0.10, 0.09, 0.08.", "The band gap is direct, at the zone-boundary point k = (0.5, 0, 0.5). The conduction bands are as low at Γ, to within 0.01 eV. Here k is in the reciprocal axes of the conventional cell."]}, "run_times": {"relaxation_and_ground_state": ["The learned potential PET-OMat, first guess at the structure, which DFT may not use (74 atoms): 17 s on 4 vCPUs (Intel Xeon).", "Our DFT code, r²SCAN+U+rVV10 single point, 58 runs: from 20 s (74 atoms, 12 k-points, light settings) to 2.2 min (148 atoms, 6 k-points, spin-polarised, light settings) on 16 vCPUs (Intel Xeon), summing to 58 min.", "Our DFT code, r²SCAN+U+rVV10 relaxation, 9 runs (74 atoms, spin-polarised): from 64 s (12 k-points, 2 steps) to 6.9 min (45 k-points, 2 steps) on 16 vCPUs (Intel Xeon), summing to 30 min.", "Our DFT code, r²SCAN+U+rVV10 single point with band energies, 3 runs (74 atoms, spin-polarised): from 3.7 min (8 k-points, bands at 14 k-points) to 8.1 min (45 k-points, bands at 15 k-points) on 16 vCPUs (Intel Xeon), summing to 18 min.", "Our DFT code, r²SCAN+U+rVV10+SOC single point with band energies (74 atoms, 8 k-points, bands at 14 k-points): 8.5 min on 16 vCPUs (Intel Xeon).", "Together these used 31 vCPU-hours."]}}